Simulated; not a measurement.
{"formula": "NaClO4", "space_group": "Cmcm", "property": "orbital make-up of the electronic states", "method": {"name": "r²SCAN, with Löwdin's projections of the states", "program": "our DFT code", "known_error": "In our tests on 61 crystals, our DFT code and VASP agreed within 0.05 eV on a centre and 1 point on a share nine times in ten, but another choice of orbitals often changes a share by 10 to 60% of itself, and typically moves a centre by 0.1 eV, or by 0.3 for an early metal's d and 0.7 for a metal's p."}, "notes": ["Our DFT code projects the states on free atoms' orbitals, made orthogonal by Löwdin's method, and our own script averages over energy, so counts and shares are approximate.", "A shell's centre is the mean energy of the middle 80% of its filled states, over all its element's atoms, and its marks are the means around their 10% and 90% points. Its count includes its share of the bonds, so a formally empty shell has one too.", "What a shell has below the lowest energy that is counted, as in the 2s bands of N, O and F, is left out, so its count can be short.", "Energies are from the valence-band top, and states are counted down to −12 eV. A shell may have gaps between its marks, so its centre is a mean and needn't be a level. Weight in a distant band can pull a mark far out, and the centre too.", "The shares of the highest filled and the lowest empty state are means over any states that are degenerate with them. Those within 0.3 eV can differ, since a flatter band nearby can outweigh that state.", "The remaining notes are on the crystal's structure and ground state.", "The gap in r²SCAN is typically 20 to 30% too narrow, by our tests."], "caution": "Some of these results are doubtful; see the notes after them.", "values": {"filled_shells": {"Cl 3p": {"electrons_per_atom": 1.4, "centre_eV": -7.22, "lower_mark_eV": -7.5, "upper_mark_eV": -5.7}, "O 2p": {"electrons_per_atom": 4.7, "centre_eV": -2.69, "lower_mark_eV": -7.4, "upper_mark_eV": -0.3}}, "shares_within_0.3_eV_of_the_valence_band_top_percent": {"O 2p": 99, "the rest": 1}, "shares_within_0.3_eV_of_the_conduction_band_bottom_percent": {"O 2p": 17, "the rest": 83}, "shares_of_the_highest_filled_state_percent": {"O 2p": 100}, "shares_of_the_lowest_empty_state_percent": {"O 2p": 14, "the rest": 86}}, "structure": {"cell": {"a": 7.051, "b": 6.375, "c": 7.044}, "sites": [["Na", "4c", 0, 0.1571, 0.25], ["Cl", "4c", 0, 0.6605, 0.25], ["O", "8f", 0, 0.2057, 0.5842], ["O", "8g", 0.1664, 0.5274, 0.25]], "relaxed_in": "r²SCAN", "starting_structure": "a measured one from the Crystallography Open Database"}, "ground_state": {"method": "r²SCAN", "program": "our DFT code", "energy_above_hull_meV_per_atom": 66, "magnetic_order": "none"}, "notes_on_the_results": {"notes": ["The rest of the states lies in shells that aren't named, such as most elements' outer s, or in no orbital, as between the atoms. At the conduction-band bottom it is so large that the named shells are a poor description. Most metals' empty p shells aren't projected on, so their neighbours' counts and shares take in part of that weight."]}, "run_times": {"this_property": ["Our DFT code, r²SCAN single point with density of states (12 atoms, 144 k-points, 1,152-point k-mesh for the density of states): 12 s on 16 vCPUs (AMD EPYC)."]}}